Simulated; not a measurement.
{"formula": "RhBi3Te", "space_group": "P2_1/m", "property": "optical response and colour of a metal", "method": {"name": "r²SCAN+rVV10", "program": "dft", "known_error": "In our tests on 21 metals, its reflectance near 633 nm missed the measured one by 4 percentage points in the median, but by 19 to 28 in copper, TiN and AuAl₂, and in an earlier test by 38 in VN."}, "notes": ["The spectrum is that of independent particles, without local fields or spin–orbit coupling. The free electrons' damping isn't calculated, but taken as 0.1 eV. The transitions between bands are smeared by 0.1 eV, and their lifetimes, which would smooth peaks and dips, are left out.", "A reflectance is a flat surface's at normal incidence, and the colour is that of its mirror reflection in daylight. They and ε are means over polarisations. The film is free-standing and has that mean ε, and the sunlight is AM1.5G. The sphere is far smaller than the wavelength, and a value for a range is a mean over photon energy.", "Local fields would change ε most for light polarised perpendicular to its layers.", "The lowest plasmon is taken as the first energy at which ε₁ rises through zero with an ε₂ under 2, or under 5 if that zero is sharp. The strongest peak of energy loss can lie far higher. Over 8 eV ε₁ often grazes zero, so the plasmon can be many eV wide, and another zero could have counted. Its energy hasn't been tested against measurement."], "values": {"unscreened_plasma_energy_of_free_electrons_eV": 2.93, "least_unscreened_plasma_energy_over_polarisations_eV": 2.1, "polarisation_of_plasmon_and_onset": "in the direction in which the crystal conducts best", "lowest_plasmon_eV": 16.47, "interband_onset_eV": null, "reflectance_percent": {"450 nm": 53, "550 nm": 53, "633 nm": 52, "650 nm": 52}, "permittivity_at_633_nm": {"ε1": 6.6, "ε2": 22}, "interband_ε2": {"0.5 eV": 34, "0.75 eV": 25, "1 eV": 28, "1.25 eV": 27, "1.5 eV": 25, "2 eV": 21, "3 eV": 19, "5 eV": 7.7}, "colour_CIELAB": {"L*": 78, "a*": 0, "b*": 0, "C*": 1}, "sunlight_absorbed_by_an_opaque_piece_percent": 46, "daylight_through_a_10_nm_film_percent": 19, "width_of_hyperbolic_range_eV": 0.0, "absorption_of_a_small_sphere_in_water_um2_per_um3": {"400 to 700 nm": 11, "700 to 1350 nm": 4.3}, "mean_interband_ε2_from_800_to_2500_nm": 27}, "structure": {"cell": {"a": 8.153, "b": 4.321, "c": 8.916, "beta": 112.52}, "sites": [["Rh", "2e", 0.0328, 0.25, 0.4083], ["Bi", "2e", 0.1395, 0.25, 0.1516], ["Bi", "2e", 0.1665, 0.25, 0.761], ["Bi", "2e", 0.7321, 0.25, 0.4947], ["Te", "2e", 0.5861, 0.25, 0.824]], "relaxed_in": "r²SCAN+rVV10", "starting_structure": "a calculated one from the Alexandria database"}, "ground_state": {"method": "r²SCAN+rVV10", "program": "dft", "energy_above_hull_meV_per_atom": 105, "magnetic_order": "none"}, "notes_on_the_results": {"notes": ["The free electrons' plasma energy is 2.93 eV (3.6 along b, 2.9 nearly perpendicular to the bc plane and 2.1 at 8° from c). The plasmon is given for light polarised in the direction in which the crystal conducts best. That polarisation's ε₁ first rises through zero at 0.74 eV, but with an ε₂ of 33 that is too damped to count as a plasmon. The lowest zero that is sharp, or has little loss, is the plasmon at 16.47 eV.", "For light polarised in the direction in which the crystal conducts best, the ε₂ of the transitions between bands is already over 1 at 0.3 eV, the lowest energy that is looked at, so no onset is given. A clear window, in which it stays under 1 just above the plasmon, is looked for only where the plasmon lies under 5 eV.", "At 633 nm, by axis, ε is −1.7 + 23i at 41° from a, 5.9 + 22i along b and 16 + 20i at 18° from c. Depending on the polarisation, the reflectance runs from 49 to 56%, a contrast of 7 points.", "The absorption of a small sphere of it in water has no strong, clear peak between 0.5 and 5 eV, but rises to 66 μm² per μm³ by 5 eV. The sphere's plasmon needs ε₁ near −3.5 and a small ε₂.", "From 2.35 eV to 3.37 eV, ε₁ is negative for one polarisation and positive for another, and that is the widest of several such stretches. But to count as hyperbolic it has to be larger in size than ε₂ in both, and no such range is 0.05 eV wide. Within that stretch it comes nearest at 2.84 eV, where ε is −4.0 + 20i at 5° from a and 5.7 + 20i nearly perpendicular to the ab plane."]}, "run_times": {"this_property": ["r²SCAN+rVV10 single point with independent-particle optics (10 atoms, 200 k-points, 100-point k-mesh for the optics, 169 bands, k·p interpolation between the k-points): 75 s on 16 vCPUs (Intel Xeon)."]}}